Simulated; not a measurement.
{"formula": "Sr2Rh3PtGe4", "space_group": "P-4m2", "property": "orbital make-up of the electronic states", "method": {"name": "r²SCAN, with Löwdin's projections of the states", "program": "our DFT code", "known_error": "In our tests on 61 crystals, our DFT code and VASP agreed within 0.05 eV on a centre and 1 point on a share nine times in ten, but another choice of orbitals often changes a share by 10 to 60% of itself, and typically moves a centre by 0.1 eV, or by 0.3 for an early metal's d and 0.7 for a metal's p."}, "notes": ["Our DFT code projects the states on free atoms' orbitals, made orthogonal by Löwdin's method, and our own script averages over energy, so counts and shares are approximate.", "A shell's centre is the mean energy of the middle 80% of its filled states, over all its element's atoms, and its marks are the means around their 10% and 90% points. Its count includes its share of the bonds, so a formally empty shell has one too.", "Energies are from the Fermi level, and states are counted down to −12 eV, or −17 for Ge 4s and Ge 4p. A shell may have gaps between its marks, so its centre is a mean and needn't be a level. Weight in a distant band can pull a mark far out, and the centre too.", "Densities of states are of both spins, and are converged to about 5%, except beside narrow peaks and in dips. Those at the Fermi level are averaged over about 0.1 eV, so beside a steep edge they take in its tail.", "The rest of the states lies in shells that aren't named, such as most elements' outer s, or in no orbital, as between the atoms. Most metals' empty p shells aren't projected on, so their neighbours' counts and shares take in part of that weight.", "The empty d shell of Sr is projected on for the shares, and not for the counts.", "The d shell of Sr is wide enough to take in part of the neighbours' states, so its weight at the Fermi level can be too high.", "These states are calculated without spin–orbit coupling, which would split Pt 5d."], "values": {"filled_shells": {"Rh 4d": {"electrons_per_atom": 8.5, "centre_eV": -2.73, "lower_mark_eV": -4.8, "upper_mark_eV": -1.2}, "Pt 5d": {"electrons_per_atom": 9.0, "centre_eV": -4.06, "lower_mark_eV": -5.6, "upper_mark_eV": -2.3}, "Ge 4s": {"electrons_per_atom": 1.5, "centre_eV": -9.12, "lower_mark_eV": -10.6, "upper_mark_eV": -3.6}, "Ge 4p": {"electrons_per_atom": 2.9, "centre_eV": -3.51, "lower_mark_eV": -5.9, "upper_mark_eV": -0.6}}, "states_at_the_fermi_level_per_eV_per_atom": 0.69, "mean_states_per_eV_per_atom_in_ranges_from_the_fermi_level": {"−1.5 to 0 eV": 0.47, "−0.3 to 0 eV": 0.51, "0 to 0.3 eV": 0.69, "0 to 1.5 eV": 0.49}, "shares_at_the_fermi_level_percent": {"Rh 4d": 36, "Ge 4p": 32, "Sr 4d": 15, "Pt 5d": 8, "Ge 4s": 3, "the rest": 6}, "states_at_the_fermi_level_per_eV_per_atom_of_its_element": {"Sr 4d": 0.5, "Rh 4d": 0.83, "Pt 5d": 0.52, "Ge 4s": 0.053, "Ge 4p": 0.56}}, "structure": {"cell": {"a": 4.278, "c": 10.323}, "sites": [["Sr", "2g", 0, 0.5, 0.2543], ["Rh", "1a", 0, 0, 0], ["Rh", "2g", 0, 0.5, 0.6244], ["Pt", "1b", 0.5, 0.5, 0], ["Ge", "1c", 0.5, 0.5, 0.5], ["Ge", "1d", 0, 0, 0.5], ["Ge", "2g", 0, 0.5, 0.8692]], "relaxed_in": "r²SCAN", "starting_structure": "a calculated one from the Alexandria database"}, "ground_state": {"method": "r²SCAN", "program": "our DFT code", "energy_above_hull_meV_per_atom": 98, "magnetic_order": "none"}, "notes_on_the_results": {"notes": ["Within 1.5 eV of the Fermi level the density of states, per eV and atom and averaged over about 0.1 eV, is highest (0.72) at +0.05 eV. Within 1.5 eV of the Fermi level it is lowest (0.32) at +1.35 eV."]}, "run_times": {"this_property": ["Our DFT code, r²SCAN single point with density of states, 2 runs (10 atoms, 256 k-points, 1,575-point k-mesh for the density of states): 19 to 68 s each on 16 vCPUs.", "Of these, the runs added for the analysis of the shells (methods run: r²SCAN) used 5.1 vCPU-minutes.", "Of these, the runs added for the analysis of the Fermi level (methods run: r²SCAN) used 18 vCPU-minutes.", "A calculation may also rest on runs that weren't added for it."]}}